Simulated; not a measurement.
{"formula": "LuFeO3", "space_group": "Pnma", "property": "electric field gradients and quadrupole couplings", "method": {"name": "r²SCAN+U (U = 2.5 eV on Fe)", "program": "dft", "known_error": "In our tests on 74 crystals, none a known magnet or with a U, 83 quadrupole couplings lay typically 10% from the measured ones, but small ones can be far off, and in four salts with nearly degenerate d orbitals Fe's Mössbauer splittings were mostly 1.6 to 3 times too large."}, "notes": ["The gradients are for atoms at rest. Vzz is the tensor's principal value of largest size. A coupling is the size of eQVzz/h, for the isotope's tabulated quadrupole moment Q (Stone, IAEA, INDC(NDS)-0833, 2021). A site's number counts its element's sites in the structure's order.", "Spin–orbit coupling is left out, which can move the gradients at and beside Lu. In our tests it moved some heavy elements' by next to nothing, and Bi's in Bi₂Se₃ by over half.", "The gradients are those of the magnetic state, whose order, uneven filling of the orbitals or slight distortion can give a site a gradient or an asymmetry that the structure's symmetry forbids. Where it makes a site's atoms differ, the largest is given. An NQR line leaves out the hyperfine field of that order, which would split it.", "The remaining notes are on the crystal's structure and ground state.", "In our tests on oxides, the gap in r²SCAN with a U missed measured ones by 0.5 eV on average, and was about as often too wide as too narrow.", "r²SCAN+U can choose the wrong magnetic order, or give one to a crystal that really has none."], "structure": {"cell": {"a": 5.553, "b": 7.588, "c": 5.204}, "sites": [["Lu", "4c", 0.0717, 0.25, 0.478], ["Fe", "4a", 0, 0, 0], ["O", "4c", 0.4519, 0.25, 0.6244], ["O", "8d", 0.1933, 0.5633, 0.6896]], "relaxed_in": "r²SCAN+U (U = 2.5 eV on Fe)", "starting_structure": "a measured one from the Crystallography Open Database"}, "values": {"sites": {"Lu": {"Vzz_1e21_V_per_m2": -19.9, "asymmetry": 0.7, "isotope": "175Lu", "quadrupole_coupling_size_MHz": 1682, "highest_NQR_line_MHz": 342}, "Fe": {"Vzz_1e21_V_per_m2": -1.63, "asymmetry": 0.62}, "O1": {"Vzz_1e21_V_per_m2": 4.11, "asymmetry": 0.37, "Vzz_axis": "along b", "isotope": "17O", "quadrupole_coupling_size_MHz": 2.55, "highest_NQR_line_MHz": 0.744}, "O2": {"Vzz_1e21_V_per_m2": 3.83, "asymmetry": 0.64, "Vzz_axis": "at 22° to its shortest bond (to Fe)", "isotope": "17O", "quadrupole_coupling_size_MHz": 2.37, "highest_NQR_line_MHz": 0.666}}}, "ground_state": {"method": "r²SCAN+U", "program": "dft", "energy_above_hull_meV_per_atom": 0, "magnetic_order": "antiferromagnetic"}, "notes_on_the_results": {"notes": ["By Löwdin's projections, O1's p orbital along the axis of Vzz holds 1.66 electrons, and the two across it 1.72 each on average; O2's p orbital along the axis of Vzz holds 1.66 electrons, and the two across it 1.72 each on average. These counts move charge from anions to cations, so they compare only between sites with like neighbours, and to about 0.03 electron. In our tests an imbalance of under 0.2 electron followed the gradient poorly."]}, "run_times": {"this_property": ["r²SCAN+U single point with electric field gradients (20 atoms, 200 k-points, spin-polarised): 47 s on 16 vCPUs (AMD EPYC).", "r²SCAN+U single point (20 atoms, 200 k-points, spin-polarised): 56 s on 16 vCPUs (AMD EPYC).", "Together these used 27 vCPU-minutes."]}}